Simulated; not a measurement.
{"step": "Cu(dmap)2* → Cu(CH3N(CH3)CH2C(CH3)O)(dmap)* + H*", "covered_by": "CH3CH(CH2)CH3*, 5 in the cell, or 2.7 a nm²", "abbreviations": {"CH3CH(CH2)CH3": "isobutyl, C4H9", "dmap": "1-dimethylamino-2-propoxide, C5H12NO"}, "face": "θ-CuAl₂(001)", "about": "Part of a network of reactions for the thermal atomic layer deposition of CuAl2 on itself. The slab was cut from the crystal at rev-vdW-DF2's lattice (a = 6.044, c = 4.870 Å), and is 7.1 Å thick, with its lowest 55% of atoms held and Al outermost. In rev-vdW-DF2 it had the lowest surface energy of 29 endings of 9 low-index faces that aren't polar, each in its smallest cell, at chemical potentials midway between those of the film's equilibria with its two neighbouring solids. In rev-vdW-DF2's tests of this slab with Cl, CO and an adatom, a finer k-mesh than the energies' moved an energy of adsorption by up to 0.07 eV (5.8%), a wider cell (where the site was the same) by 0.02 eV (1.8%), and more held layers by 0.10 eV (8.0%), where the percentages are of those energies' mean size. The film is taken to be this form of the crystal, though it may grow in another, or be amorphous.", "method": "Plane-wave PAW DFT in our DFT code. rev-vdW-DF2 made the structures and vibrations, from starts that learned potentials proposed, and r²SCAN+rVV10, optB88-vdW and RPBE are single points on those structures. optB88-vdW is close kin to rev-vdW-DF2, so their agreement shows little. RPBE has no dispersion, so it binds large fragments too weakly, to the slab and to each other. A star marks what is adsorbed. Energies are electronic, with no zero-point energy unless they say so. PET-MAD ran with D3 dispersion. The slab is Al80Cu30, with its lowest 60 atoms held, in a cell of 1.83 nm² by 27.5 Å, with a dipole correction. Its k-mesh is 2×2 shifted for structures and 3×3 for energies, which are extrapolated from a Gaussian smearing of 0.2 eV. Each energy had a search for lower electronic states. rev-vdW-DF2's also tested for a magnet, and the other methods have spin only where it found one. In a bond or a structure the slab's atoms are marked (s) and the layer's (l), and z is from the slab's highest atom under the layer alone. Atoms count as bonded within 1.22 times the sum of their covalent radii plus 0.1 Å, and hollows of different stacking aren't told apart. Wavenumbers are with the slab held still, so by the reduced mass the stretch of a bond to one of its atoms is too low, by up to about half where that atom is much the lighter. The layer is held still too, so the stretch of a heavy atom's bond to one of its light atoms can be several times too low. The layer's copies are spectators, and whatever the equation names is added to them. Every structure has that same count, which stay whole on the slab but are arranged anew, and its energy is taken against the layer alone, as its own search arranged it, which needn't be the lowest way. What is added can squeeze the spectators into the rest of a small cell, which can cost more than on a wide face at this coverage. Only a metal atom that is added, bare or in a complex, may bond to spectators, and not if one of its ligands is their like. Any other bond to one counts as another species, and so as another step. Whether such a layer would form, or last at a process's temperature, isn't tested here. Each reactant and product is at its lowest found, in a cell of its own with the whole layer. But Cu(dmap)2* was sought by landing the free molecule, so a lower form may lie behind a barrier. A path may pass through such a form, and the values still count from the given one.", "the_layer_alone_in_rev-vdW-DF2": {"copies_by_their_bonds": {"C to 1 Al": 5}}, "search": "The learned potential PET-MAD began 18 scans and 40 guesses with the bonds half made, tried tops in 64 further arrangements of the spectators, and refined the lowest. A further search put DFT's top on the clean face among the spectators. DFT tried only the lowest few paths, and a lower one may exist. Moves between sites, of the spectators too, are taken to be faster than the step.", "known_errors": ["Against 15 barriers of small molecules on Ru, Rh, Ir and NiAl, derived from measurements (three are those of functionals that match molecular beams, one of them RPBE), the mean absolute error was 0.41 eV (46% of the mean size) in rev-vdW-DF2, 0.50 (55%) in r²SCAN+rVV10, 0.35 (39%) in optB88-vdW and 0.16 (18%) in RPBE. On average rev-vdW-DF2 put the 7 from the gas 0.56 eV (77%) too low, the 5 splittings on the surface 0.29 eV (31%) too low and the 3 recombinations 0.28 eV (22%) too high. In rev-vdW-DF2, 29 differences between them of over 0.2 eV (0.87 on average) were 58% off, and 86% had the right sign. So rev-vdW-DF2 missed our pass mark (0.2 eV and 25%, with differences under 50% off and 85% right in sign). RPBE met it. Trends between faces are barely tested. No measured case had a halogen, a precursor or a large ligand, or was on Mo or a silicide.", "In all 26 whole reactions that were checked against tabulated enthalpies (of metal halides, carbonyls and RuO₄), all four methods put the way from the gaseous precursor to the film too far uphill, by a mean 1.6 to 1.9 eV a molecule (47% to 57% of the mean size). Their spread doesn't show this error, and how it's shared among the steps is unknown.", "That check is of clean faces. Among spectators only two values were checked, water's binding among O on Ru and CO's barrier to burning among O on Rh (with 0.44 of a layer, against the measured 0.5), and the mean absolute error was 0.18 eV (20% of the mean size) in rev-vdW-DF2, 0.33 (37%) in r²SCAN+rVV10, 0.18 (21%) in optB88-vdW and 0.27 (30%) in RPBE. These are too few for a pass.", "A lower arrangement may exist. A fragment that is no step's reactant has seldom had such a start.", "Of 161 random states and tops on covered faces, a search twice as long from another seed found one lower by over 0.1 eV for 29 (18%), by 1.12 eV at most, and only a higher one for 25. It found one for 1 of the 2 that had none.", "In 14 random cases with no spin in the narrower cells, VASP's r²SCAN+rVV10 gave the saddles' heights over their two ends within 0.008 eV of this program's on average (1.0% of their mean size), and 0.04 eV at worst."], "outcome": "The top is a saddle that was converged on DFT's forces, with a negative curvature along its mode. DFT relaxations from its two sides gave the structures before and after it. Those could stop at 0.05 eV/Å, so either may be a shelf and no true minimum.", "top_above_the_reactants_eV": {"covered": {"rev-vdW-DF2": 1.31, "r²SCAN+rVV10": 1.67, "optB88-vdW": 1.32, "RPBE": 1.36, "range": "0.36 eV, 25% of their mean size (0.36 eV without RPBE)"}, "clean": {"rev-vdW-DF2": 1.51, "r²SCAN+rVV10": 1.81, "optB88-vdW": 1.43, "RPBE": 1.34}}, "top_above_the_free_molecule_eV": {"covered": {"rev-vdW-DF2": -2.76, "r²SCAN+rVV10": -3.03, "optB88-vdW": -3.23, "RPBE": 1.37, "range": "4.60 eV, 177% of their mean size (0.47 eV without RPBE)", "signs": "differ, but only by RPBE's"}, "clean": {"rev-vdW-DF2": -3.34, "r²SCAN+rVV10": -3.24, "optB88-vdW": -3.59, "RPBE": -1.3}}, "rise_of_the_top_from_the_clean_face_eV": {"rev-vdW-DF2": 0.57, "r²SCAN+rVV10": 0.22, "optB88-vdW": 0.35, "RPBE": 2.67, "range": "2.45 eV, 257% of their mean size (0.35 eV without RPBE)", "signs": "agree"}, "rates": {"about": "By transition-state theory, at kT/h over the highest in free energy of the top and the two sides, with no tunnelling, diffusion or count of equivalent paths. Where two fragments meet, a constant is per site, and is to be multiplied by both coverages. The adsorbate's atoms vibrate harmonically on a rigid slab, with imaginary modes and those under 50 cm⁻¹ raised to that, which understates the entropy of what is loosely bound. They leave out the layer's own vibrations and the entropy of its arrangements. The products apart have no energy here, so no rise to them is counted.", "°C": [200, 300, 400], "forward": {"rev-vdW-DF2_zero_point_change_to_the_top_eV": -0.21, "rev-vdW-DF2_prefactor_over_the_top_at_300_°C_per_s": "9.9e+12", "log10_rate_constant_per_s": {"rev-vdW-DF2": [1.2, 3.4, 4.9], "r²SCAN+rVV10": [-2.7, 0.1, 2.1], "optB88-vdW": [1.1, 3.3, 4.8], "RPBE": [0.7, 2.9, 4.5], "range": [3.9, 3.3, 2.8], "range_without_RPBE": [3.9, 3.3, 2.8]}}, "from_the_gas": {"about": "Of an ideal gas that is trapped at every collision, and then either leaves or takes this step, on 15 sites a nm². It assumes a free way to where the path begins, which may be a ready hole in the layer, so the real chance may be orders of magnitude lower.", "collisions_per_site_and_s_at_10_Pa": [4900.0, 4500.0, 4100.0], "log10_chance_per_collision_if_the_way_in_is_free": {"rev-vdW-DF2": [0.0, 0.0, 0.0], "r²SCAN+rVV10": [0.0, 0.0, 0.0], "optB88-vdW": [0.0, 0.0, 0.0], "RPBE": [-21.2, -18.6, -16.8], "range": [21.2, 18.6, 16.8], "range_without_RPBE": [0.0, 0.0, 0.0]}}}, "in_rev-vdW-DF2": {"apart": {"Cu(dmap)2*": "Cu to 3 Al; O to 1 Al (×2); N to 1 Al"}, "along_the_path": {"before": {"eV_against_the_top_on_the_structures_mesh": -1.14, "parting_C6–H7_Å": 1.11, "bonded": "Cu to 3 Al; O to 1 Al (×2); N to 1 Al"}, "top": {"eV_against_the_top_on_the_structures_mesh": 0.0, "parting_C6–H7_Å": 1.92, "bonded": "Cu to 3 Al; H to 2 Al; O to 1 Al (×2); N to 1 Al"}, "after": {"eV_against_the_top_on_the_structures_mesh": -0.07, "parting_C6–H7_Å": 2.6, "bonded": "Cu to 3 Al; H to 2 Al; O to 1 Al (×2); N to 1 Al"}}, "at_the_top": {"bonds_to_the_slab_Å": {"Cu1–Al(s)": [2.38, 2.49, 2.58], "H7–Al(s)": [1.81, 1.93], "O8–Al(s)": [1.86], "N12–Al(s)": [2.13], "O27–Al(s)": [1.79]}, "own_bonds_Å": {"C2–C6": 1.49, "C6–O8": 1.32, "C6–C9": 1.5, "C9–N12": 1.5, "N12–C13": 1.48, "N12–C17": 1.48, "C21–C25": 1.52, "C25–O27": 1.42, "C25–C28": 1.53, "Cu1–N31": 2.04, "C28–N31": 1.49, "N31–C32": 1.48, "N31–C36": 1.48}, "bader_charge_e": -2.75, "bader_charges_e": {"Cu1": -0.54, "C2": 0.01, "C6": 0.62, "O8": -1.33, "C9": 0.24, "N12": -1.11, "C13": 0.28, "C17": 0.28, "C21": 0.02, "C25": 0.54, "O27": -1.35, "C28": 0.29, "N31": -0.95, "C32": 0.29, "C36": 0.3}, "work_function_eV": {"the_layer_alone": 4.11, "with_it": 3.21}, "wavenumbers_cm-1": "399i 62 69 75 92 101 103 111 119 129 143 157 167 186 190 200 208 227 230 247 252 260 265 276 313 315 323 341 356 391 409 412 447 461 486 492 512 553 556 636 796 814 824 860 866 893 913 940 953 984 990 998 1001 1005 1056 1071 1073 1083 1113 1115 1124 1145 1156 1168 1208 1216 1226 1235 1271 1287 1319 1322 1337 1344 1352 1357 1380 1388 1405 1406 1408 1416 1417 1422 1424 1425 1429 1432 1434 1438 1444 1449 1451 1456 2820 2880 2882 2892 2899 2902 2920 2929 2934 2937 2967 2986 2995 2997 3012 3013 3020 3029 3035 3048 3057 3058 3069", "to_the_nearest_spectators_Å": ["H35–H(l) 1.90", "H3–H(l) 2.06", "H19–H(l) 2.12"], "structure_Å": "Cu1 0.00 0.00 1.33; C2 3.87 -0.96 2.88; H3 3.34 -0.28 3.58; H4 4.52 -1.60 3.48; H5 4.49 -0.31 2.24; C6 2.89 -1.74 2.07; H7 3.95 -2.23 0.55; O8 2.08 -1.02 1.32; C9 2.46 -3.10 2.50; H10 2.49 -3.18 3.61; H11 1.43 -3.29 2.15; N12 3.33 -4.21 1.97; C13 2.79 -5.48 2.52; H14 2.82 -5.44 3.62; H15 3.39 -6.33 2.16; H16 1.75 -5.62 2.18; C17 4.72 -4.06 2.44; H18 5.16 -3.15 2.02; H19 5.30 -4.92 2.09; H20 4.74 -4.01 3.54; C21 -2.05 -3.70 3.21; H22 -2.85 -3.44 3.93; H23 -1.26 -4.27 3.74; H24 -2.48 -4.36 2.44; C25 -1.47 -2.45 2.56; H26 -2.29 -1.87 2.11; O27 -0.54 -2.80 1.54; C28 -0.79 -1.59 3.63; H29 0.20 -2.03 3.83; H30 -1.37 -1.64 4.57; N31 -0.59 -0.15 3.28; C32 -1.85 0.60 3.44; H33 -1.65 1.67 3.27; H34 -2.26 0.47 4.46; H35 -2.59 0.27 2.70; C36 0.41 0.43 4.21; H37 0.06 0.36 5.26; H38 1.36 -0.12 4.11; H39 0.58 1.48 3.96; Al(s) 0.83 1.70 -0.43; Al(s) -1.40 -0.26 -0.57; Al(s) 1.36 -1.19 -0.38; Al(s) 3.42 -3.95 -0.14; Al(s) 4.45 -1.04 -0.72; Al(s) -0.88 -3.38 -0.12; H(l) -3.98 -1.00 2.51; H(l) 4.13 1.40 4.46; H(l) 5.56 -6.47 3.51"}}, "notes": ["Cu(dmap)2* is bound differently on the clean face (Cu to 4 Al and 1 Cu; O to 1 Al; N to 1 Al; O to 2 Al), so the two faces' values are of unlike states."], "doubts": ["The barrier to getting through the layer from the gas has no estimate here, and may be what limits this step.", "Some of these results are doubtful; see the notes after them."], "notes_on_the_results": {"doubts": ["Cu(dmap)2*, with the layer, moves an atom of the slab by about 1.04 Å, so it doesn't simply lie on the face as that was cut.", "Cu(dmap)2* on the clean face is 0.27 eV higher in rev-vdW-DF2 in the lowest pose found with no bond past the usual limit.", "The top, with the layer, moves an atom of the slab by about 0.86 Å, so it doesn't simply lie on the face as that was cut."]}, "run_times": ["a search for a fragment's layers with the learned potential PET-MAD (266 atoms): 10,090 s on 16 vCPUs (AMD EPYC).", "anneals by molecular dynamics, and relaxations with a learned potential, and not DFT (175 atoms): 129 s on one shared H100.", "relaxations with a learned potential, and not DFT (175 atoms): 1 s on one shared H100.", "rev-vdW-DF2 relaxation of a slab in our DFT code, 5 runs (175 atoms): 216 to 525 s each on 16 vCPUs (AMD EPYC).", "rev-vdW-DF2 single point on a slab in our DFT code, with a search for lower electronic states, 2 runs (175 atoms): 88 to 397 s each on 16 vCPUs (AMD EPYC).", "a search for a fragment's poses with the learned potential PET-MAD (149 atoms): 1,717 s on 16 vCPUs (AMD EPYC).", "a search for a step's saddles with the learned potential PET-MAD, 3 runs (149 to 214 atoms): 1,098 to 6,538 s each on 16 vCPUs (AMD EPYC, Intel Xeon).", "a search for a fragment's poses among spectators with the learned potential PET-MAD (214 atoms): 8,000 s on 16 vCPUs (Intel Xeon).", "rev-vdW-DF2 search for a saddle and its ends in our DFT code, with the learned potential PET-MAD choosing the steps, 3 runs (214 atoms): 832 to 1,686 s each on 16 vCPUs (AMD EPYC).", "r²SCAN+rVV10 single point on a slab in our DFT code, with a search for lower electronic states (175 atoms): 352 s on 16 vCPUs (AMD EPYC).", "optB88-vdW single point on a slab in our DFT code, with a search for lower electronic states (175 atoms): 151 s on 16 vCPUs (AMD EPYC).", "RPBE single point on a slab in our DFT code, with a search for lower electronic states (175 atoms): 97 s on 16 vCPUs (AMD EPYC).", "rev-vdW-DF2 single point on a slab in our DFT code, with a search for lower electronic states (214 atoms): 406 s on 32 vCPUs (AMD EPYC).", "r²SCAN+rVV10 single point on a slab in our DFT code, with a search for lower electronic states (214 atoms): 195 s on 32 vCPUs (AMD EPYC).", "optB88-vdW single point on a slab in our DFT code, with a search for lower electronic states (214 atoms): 71 s on 32 vCPUs (AMD EPYC).", "RPBE single point on a slab in our DFT code, with a search for lower electronic states (214 atoms): 128 s on 32 vCPUs (Intel Xeon).", "rev-vdW-DF2 force constants of an adsorbate by finite differences in our DFT code, 7 runs (214 atoms): 971 to 3,572 s each on 16 vCPUs (AMD EPYC, Intel Xeon)."]}